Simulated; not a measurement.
{"formula": "Y3GaTe6", "space_group": "Cmc2_1", "property": "orbital make-up of the electronic states", "method": {"name": "r²SCAN+rVV10, with Löwdin's projections of the states", "program": "our DFT code", "known_error": "In our tests on 61 crystals, our DFT code and VASP agreed within 0.05 eV on a centre and 1 point on a share nine times in ten, but another choice of orbitals often changes a share by 10 to 60% of itself, and typically moves a centre by 0.1 eV, or by 0.3 for an early metal's d and 0.7 for a metal's p."}, "notes": ["Our DFT code projects the states on free atoms' orbitals, made orthogonal by Löwdin's method, and our own script averages over energy, so counts and shares are approximate.", "A shell's centre is the mean energy of the middle 80% of its filled states, over all its element's atoms, and its marks are the means around their 10% and 90% points. Its count includes its share of the bonds, so a formally empty shell has one too.", "Energies are from the valence-band top, and states are counted down to −17 eV. A shell may have gaps between its marks, so its centre is a mean and needn't be a level. Weight in a distant band can pull a mark far out, and the centre too.", "The shares of the highest filled and the lowest empty state are means over any states that are degenerate with them. Those within 0.3 eV can differ, since a flatter band nearby can outweigh that state.", "The rest of the states lies in shells that aren't named, such as most elements' outer s, or in no orbital, as between the atoms. Most metals' empty p shells aren't projected on, so their neighbours' counts and shares take in part of that weight.", "The d shell of Y is wide enough to take in part of the neighbours' states, so its weight in the filled states can be too high.", "These states are calculated without spin–orbit coupling, which would split Te 5p.", "The remaining notes are on the crystal's structure and ground state.", "Without spin–orbit coupling, a narrow gap in r²SCAN+rVV10 of a compound of Sb, Te, Hg or Tl can be too wide as well as too narrow.", "With spin–orbit coupling a gap in r²SCAN+rVV10 is usually too narrow, so it needn't be nearer the real one than the gap without."], "caution": "The crystal's structure or ground state is in some doubt; see the notes after the results.", "values": {"filled_shells": {"Y 4d": {"electrons_per_atom": 1.8, "centre_eV": null, "lower_mark_eV": null, "upper_mark_eV": -0.8}, "Ga 4s": {"electrons_per_atom": 1.2, "centre_eV": -7.11, "lower_mark_eV": -11.7, "upper_mark_eV": -4.4}, "Ga 4p": {"electrons_per_atom": 1.9, "centre_eV": null, "lower_mark_eV": null, "upper_mark_eV": -1.5}, "Te 5s": {"electrons_per_atom": 1.7, "centre_eV": -10.72, "lower_mark_eV": -11.6, "upper_mark_eV": -8.7}, "Te 5p": {"electrons_per_atom": 4.5, "centre_eV": -2.21, "lower_mark_eV": -4.1, "upper_mark_eV": -0.7}}, "shares_within_0.3_eV_of_the_valence_band_top_percent": {"Te 5p": 85, "Y 4d": 12, "Te 5s": 1, "the rest": 2}, "shares_within_0.3_eV_of_the_conduction_band_bottom_percent": {"Y 4d": 49, "Te 5p": 21, "Ga 4s": 18, "Ga 4p": 2, "Te 5s": 2, "the rest": 8}, "shares_of_the_highest_filled_state_percent": {"Te 5p": 85, "Y 4d": 13, "the rest": 2}, "shares_of_the_lowest_empty_state_percent": {"Y 4d": 43, "Te 5p": 24, "Ga 4s": 23, "Te 5s": 2, "the rest": 8}}, "structure": {"cell": {"a": 12.056, "b": 14.832, "c": 7.184}, "sites": [["Y", "4a", 0, 0.0938, 0], ["Y", "8b", 0.1809, 0.4034, 0.1126], ["Ga", "4a", 0, 0.295, 0.6459], ["Te", "4a", 0, 0.2789, 0.2848], ["Te", "4a", 0, 0.4597, 0.7949], ["Te", "8b", 0.1641, 0.0395, 0.3036], ["Te", "8b", 0.1696, 0.2305, 0.8319]], "relaxed_in": "r²SCAN+rVV10", "starting_structure": "a calculated one from the Alexandria database"}, "ground_state": {"method": "r²SCAN+rVV10", "program": "our DFT code", "energy_above_hull_meV_per_atom": 48, "magnetic_order": "none"}, "notes_on_the_results": {"notes": ["Part of Y 4d lies far down, among the s bands, which pull its lower mark down to −8.9 eV, and can pull its centre too, which comes out at −2.63 eV, so neither is given as a value.", "Part of Ga 4p lies far down, among the s bands, which pull its lower mark down to −10.9 eV, and can pull its centre too, which comes out at −4.91 eV, so neither is given as a value.", "The remaining notes are on the crystal's structure and ground state.", "The ground state's band edges weren't searched for again with spin–orbit coupling, so its gap with that may be too wide."]}, "run_times": {"this_property": ["Our DFT code, r²SCAN+rVV10 single point with density of states (20 atoms, 36 k-points, 288-point k-mesh for the density of states): 2.0 min on 16 vCPUs (AMD EPYC)."]}}